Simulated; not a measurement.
{"formula": "NdPt2Ge2", "space_group": "I4/mmm", "property": "relaxed structure and formation energy", "method": {"name": "r²SCAN", "program": "our DFT code", "known_error": "On compounds of trivalent lanthanides with 4f in the core in our tests, it missed measured volumes by 1.5% and five formation enthalpies by 0.1 eV per atom on average. Its competing phases and elements may have used any of our builds. Put on one zero, their energies agreed within 0.13 meV per atom in nine of ten, but about one magnetic run in fifty ended in another state."}, "notes": ["A learned potential took the relaxation's first steps, and DFT finished it. No distortion of lower symmetry was looked for, except any that an order of spins or orbitals brings, so the crystal may be unstable against one.", "The values with spin–orbit coupling rest on a further run, with no atom moved. All the others leave it out. In our tests on six compounds, our DFT code and VASP differed by 0.01 eV per atom on average in the coupling's effect on the formation energy. The coupling's change in the states at the Fermi level is from a coarse mesh of k-points, which in our tests left it up to 0.06 per eV per atom off.", "The hull is built from a list of measured and predicted phases of these elements, in the same method. Most of those were relaxed by a learned potential and then loosely by DFT, which in a few left the potential's cell as it was.", "The states at the Fermi level are averaged over about 0.1 eV.", "The formation energy is relative to double hcp Nd, fcc Pt and diamond Ge.", "A real form can lie above another if it is made at high pressure or temperature. DFT can also misrank two forms, as r²SCAN puts rutile above anatase, and hcp Co above bcc.", "Nd is calculated as trivalent, with its 4f electrons held in the core, so their moment and levels are left out. Its PAW file is pslibrary's, regenerated with an added f projector that was set by agreement with VASP.", "Holding 4f in the core leaves false steps in formation energy from one lanthanide to the next. The energy above the hull mostly cancels these steps. A frozen 4f shell overstates the lanthanides' contraction.", "Its values with spin–orbit coupling are our DFT code's without it, plus the changes that VASP finds in r²SCAN, since our DFT code can't add it with our PAW files that hold 4f electrons in the core."], "structure": {"cell": {"a": 4.369, "c": 10.006}, "sites": [["Nd", "2a", 0, 0, 0], ["Pt", "4d", 0, 0.5, 0.25], ["Ge", "4e", 0, 0, 0.375]], "relaxed_in": "r²SCAN", "before_relaxation": {"source": "a calculated one from the Materials Project", "space_group": "I4/mmm", "cell": {"a": 4.42, "c": 10.032}, "sites": [["Nd", "2a", 0, 0, 0], ["Pt", "4d", 0, 0.5, 0.25], ["Ge", "4e", 0, 0, 0.3742]]}}, "values": {"formation_energy_eV_per_atom": -0.906, "energy_above_hull_meV_per_atom": 101, "band_gap_eV": 0.0, "states_at_fermi_level_per_eV_per_atom": 0.5, "unenhanced_sommerfeld_coefficient_mJ_per_K2_per_mol_of_atoms": 1.18, "density_g_per_cm3": 11.82, "volume_Å3_per_atom": 19.1, "magnetic_order_without_4f_moments": "none", "formation_energy_with_spin_orbit_eV_per_atom": -0.881, "band_gap_with_spin_orbit_eV": 0.0, "states_at_fermi_level_with_spin_orbit_per_eV_per_atom": 0.51, "dimensions_of_bonding": 3, "is_polar": false, "nearest_neighbours_Å": {"Ge–Ge": 2.5, "Pt–Ge": 2.52, "Nd–Pt": 3.32}, "neighbours": {"Nd": "8 Pt at 3.32 Å and 8 Ge at 3.33 Å [2 more Ge at 3.75 Å]", "Pt": "4 Ge at 2.52 Å, 4 Pt at 3.09 Å and 4 Nd at 3.32 Å", "Ge": "1 Ge at 2.50 Å, 4 Pt at 2.52 Å and 4 Nd at 3.33 Å [1 more Nd at 3.75 Å]"}, "lowest_mixture_of_other_formulas": [{"formula": "Nd3Pt4Ge6", "space_group": "Pnma", "share_of_atoms": 0.52, "formation_energy_eV_per_atom": -0.99, "structure_is_from": "the Materials Project"}, {"formula": "NdPt3Ge2", "space_group": "C2/m", "share_of_atoms": 0.48, "formation_energy_eV_per_atom": -0.907, "structure_is_from": "Alexandria"}], "energy_above_that_mixture_meV_per_atom": 44}, "notes_on_the_results": {"notes": ["The crystal lies 101 meV per atom above another structure of this formula, one built by analogy with a form of LaPt₂Ge₂, in space group P2_1/c. That structure has a formation energy of −1.007 eV per atom and 19.1 Å³ per atom, and is listed with 20 atoms in its primitive cell. On its own mesh of k-points, that structure's gap is zero in r²SCAN.", "The relaxed crystal is itself among the listed phases, one from the Materials Project, and the Materials Project or the COD lists a sample in its space group.", "No lower state came from starting with parallel or opposed spins."]}, "run_times": {"relaxation_and_ground_state": ["The learned potential PET-OMat, first guess at the structure, which DFT may not use (5 atoms): 8 s on 4 vCPUs (AMD EPYC).", "Our DFT code, r²SCAN single point, 13 runs: from 7 s (5 atoms, 400 k-points, light settings) to 25 s (10 atoms, 216 k-points, spin-polarised, light settings) on 4 vCPUs (AMD EPYC), summing to 2.8 min.", "Our DFT code, r²SCAN relaxation (5 atoms, 400 k-points, 6 steps): 16 s on 4 vCPUs (AMD EPYC).", "Our DFT code, r²SCAN single point with band energies (5 atoms, 512 k-points, bands at 199 k-points): 18 s on 4 vCPUs (AMD EPYC)."]}}